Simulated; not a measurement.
{"formula": "Y3Ag3Zn2", "space_group": "P-62m", "property": "orbital make-up of the electronic states", "method": {"name": "r²SCAN, with Löwdin's projections of the states", "program": "our DFT code", "known_error": "In our tests on 61 crystals, our DFT code and VASP agreed within 0.05 eV on a centre and 1 point on a share nine times in ten, but another choice of orbitals often changes a share by 10 to 60% of itself, and typically moves a centre by 0.1 eV, or by 0.3 for an early metal's d and 0.7 for a metal's p."}, "notes": ["Our DFT code projects the states on free atoms' orbitals, made orthogonal by Löwdin's method, and our own script averages over energy, so counts and shares are approximate.", "A shell's centre is the mean energy of the middle 80% of its filled states, over all its element's atoms, and its marks are the means around their 10% and 90% points. Its count includes its share of the bonds, so a formally empty shell has one too.", "In our tests against measurement (in arXiv:1505.05245 and arXiv:2007.11150), r²SCAN put the d states of Zn and Cd 1.6 to 3.2 eV too high.", "Energies are from the Fermi level, and states are counted down to −12 eV, or −17 for Y 4d and Zn 3d. A shell may have gaps between its marks, so its centre is a mean and needn't be a level. Weight in a distant band can pull a mark far out, and the centre too.", "Densities of states are of both spins, and are converged to about 5%, except beside narrow peaks and in dips. Those at the Fermi level are averaged over about 0.1 eV, so beside a steep edge they take in its tail.", "The rest of the states lies in shells that aren't named, such as most elements' outer s, or in no orbital, as between the atoms. Most metals' empty p shells aren't projected on, so their neighbours' counts and shares take in part of that weight.", "The d shell of Y is wide enough to take in part of the neighbours' states, so its weight in the filled states and at the Fermi level can be too high."], "values": {"filled_shells": {"Y 4d": {"electrons_per_atom": 2.3, "centre_eV": -1.9, "lower_mark_eV": -5.5, "upper_mark_eV": -0.2}, "Ag 4d": {"electrons_per_atom": 9.8, "centre_eV": -5.13, "lower_mark_eV": -5.7, "upper_mark_eV": -4.5}, "Zn 3d": {"electrons_per_atom": 9.9, "centre_eV": -7.46, "lower_mark_eV": -7.5, "upper_mark_eV": -7.4}}, "states_at_the_fermi_level_per_eV_per_atom": 0.94, "mean_states_per_eV_per_atom_in_ranges_from_the_fermi_level": {"−1.5 to 0 eV": 0.52, "−0.3 to 0 eV": 0.8, "0 to 0.3 eV": 1.0, "0 to 1.5 eV": 0.64}, "shares_at_the_fermi_level_percent": {"Y 4d": 66, "Ag 4d": 2, "Zn 3d": 1, "the rest": 32}, "states_at_the_fermi_level_per_eV_per_atom_of_its_element": {"Y 4d": 1.66, "Ag 4d": 0.052, "Zn 3d": 0.02}}, "structure": {"cell": {"a": 7.216, "c": 3.902}, "sites": [["Y", "3f", 0.3861, 0, 0], ["Ag", "3g", 0.7609, 0, 0.5], ["Zn", "2d", "1/3", "2/3", 0.5]], "relaxed_in": "r²SCAN", "starting_structure": "a calculated one from the Alexandria database"}, "ground_state": {"method": "r²SCAN", "program": "our DFT code", "energy_above_hull_meV_per_atom": 88, "magnetic_order": "none"}, "notes_on_the_results": {"notes": ["Within 1.5 eV of the Fermi level the density of states, per eV and atom and averaged over about 0.1 eV, is highest (1.01) at +0.20 eV. It stays above half of that from −0.83 to +0.97 eV. Within 1.5 eV of the Fermi level it is lowest (0.29) at the lower end of that range."]}, "run_times": {"this_property": ["Our DFT code, r²SCAN single point with density of states (8 atoms, 324 k-points, 2,057-point k-mesh for the density of states): 70 s on 4 vCPUs (Intel Xeon)."]}}